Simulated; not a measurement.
{"formula": "Cs2SrMgSb2", "space_group": "Ibam", "property": "orbital make-up of the electronic states", "method": {"name": "r²SCAN+rVV10, with Löwdin's projections of the states", "program": "our DFT code", "known_error": "In our tests on 61 crystals, our DFT code and VASP agreed within 0.05 eV on a centre and 1 point on a share nine times in ten, but another choice of orbitals often changes a share by 10 to 60% of itself, and typically moves a centre by 0.1 eV, or by 0.3 for an early metal's d and 0.7 for a metal's p."}, "notes": ["Our DFT code projects the states on free atoms' orbitals, made orthogonal by Löwdin's method, and our own script averages over energy, so counts and shares are approximate.", "A shell's centre is the mean energy of the middle 80% of its filled states, over all its element's atoms, and its marks are the means around their 10% and 90% points. Its count includes its share of the bonds, so a formally empty shell has one too.", "Energies are from the valence-band top, and states are counted down to −17 eV. A shell may have gaps between its marks, so its centre is a mean and needn't be a level. Weight in a distant band can pull a mark far out, and the centre too.", "The shares of the highest filled and the lowest empty state are means over any states that are degenerate with them. Those within 0.3 eV can differ, since a flatter band nearby can outweigh that state.", "The empty d shell of Sr is projected on for the shares, and not for the counts.", "The empty d shell of Cs isn't projected on, so the other atoms' shares take in part of that weight.", "The d shell of Sr is wide enough to take in part of the neighbours' states, so its weight in the filled states can be too high.", "These states are calculated without spin–orbit coupling, which would split Cs 5p and Sb 5p.", "The remaining notes are on the crystal's structure and ground state.", "The gap in r²SCAN+rVV10 is typically 20 to 30% too narrow, by our tests."], "caution": "Some of these results are doubtful; see the notes after them.", "structure": {"cell": {"a": 7.589, "b": 17.316, "c": 7.547}, "sites": [["Cs", "8j", 0.2384, 0.3188, 0], ["Sr", "4a", 0, 0, 0.25], ["Mg", "4b", 0.5, 0, 0.25], ["Sb", "8j", 0.2197, 0.592, 0]], "relaxed_in": "r²SCAN+rVV10", "starting_structure": "a calculated one from the Alexandria database"}, "values": {"filled_shells": {"Cs 5p": {"electrons_per_atom": 6.0, "centre_eV": -9.38, "lower_mark_eV": -9.6, "upper_mark_eV": -9.1}, "Sb 5s": {"electrons_per_atom": 1.8, "centre_eV": -7.7, "lower_mark_eV": -8.4, "upper_mark_eV": -6.9}, "Sb 5p": {"electrons_per_atom": 4.9, "centre_eV": -0.82, "lower_mark_eV": -2.2, "upper_mark_eV": -0.2}}, "shares_within_0.3_eV_of_the_valence_band_top_percent": {"Sb 5p": 84, "Sr 4d": 9, "the rest": 6}, "shares_within_0.3_eV_of_the_conduction_band_bottom_percent": {"Sr 4d": 31, "Sb 5p": 2, "Sb 5s": 1, "the rest": 66}, "shares_of_the_highest_filled_state_percent": {"Sb 5p": 90, "Sr 4d": 4, "the rest": 6}, "shares_of_the_lowest_empty_state_percent": {"Sr 4d": 31, "Sb 5p": 1, "the rest": 68}}, "ground_state": {"method": "r²SCAN+rVV10", "program": "our DFT code", "energy_above_hull_meV_per_atom": 23, "magnetic_order": "none"}, "notes_on_the_results": {"notes": ["The highest energy at which Cs 5p holds most of the states is −9.13 eV, and the next band begins 0.85 eV above that.", "The rest of the states lies in shells that aren't named, such as most elements' outer s, or in no orbital, as between the atoms. At the conduction-band bottom it is so large that the named shells are a poor description. Most metals' empty p shells aren't projected on, so their neighbours' counts and shares take in part of that weight."]}, "run_times": {"this_property": ["Our DFT code, r²SCAN+rVV10 single point with density of states, 2 runs (12 atoms, 4×4×4 k-mesh, 8×8×8 k-mesh for the density of states): 54 to 56 s each on 16 vCPUs (Intel Xeon).", "Of these, the runs added for the analysis of the shells (methods run: r²SCAN+rVV10) used 15 vCPU-minutes.", "Of these, the runs added for the analysis of the band edges (methods run: r²SCAN+rVV10) used 14 vCPU-minutes.", "A calculation may also rest on runs that weren't added for it."]}}